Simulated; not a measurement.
{"formula": "CdBe4Te5", "space_group": "I-4m2", "property": "relaxed structure and formation energy", "method": {"name": "r²SCAN+rVV10", "program": "dft", "known_error": "On compounds with a large volume per atom in our tests, it missed measured formation enthalpies by 0.06 eV per atom and volumes by 1.7% on average. Its competing phases and elements may have used any of our builds. Put on one zero, their energies agreed within 0.13 meV per atom in nine of ten, but about one magnetic run in fifty ended in another state."}, "notes": ["A learned potential took the relaxation's first steps, and DFT finished it. No distortion of lower symmetry was looked for, except any that an order of spins or orbitals brings, so the crystal may be unstable against one.", "The values with spin–orbit coupling rest on a further run, with no atom moved. All the others leave it out.", "The hull is built from a list of measured and predicted phases of these elements, in the same method. Most of those were relaxed by a learned potential and then loosely by DFT, which in a few left the potential's cell as it was.", "A label such as Be1 counts that element's sites, in the structure's order.", "The formation energy is relative to hcp Cd, hcp Be and trigonal Te.", "Our list of phases has no other structure of this formula, so none was compared.", "The gap in r²SCAN+rVV10 is typically 20 to 30% too narrow, by our tests.", "With spin–orbit coupling a gap in r²SCAN+rVV10 is usually too narrow, so it needn't be nearer the real one than the gap without."], "values": {"formation_energy_eV_per_atom": -0.438, "energy_above_hull_meV_per_atom": 34, "cohesive_energy_eV_per_atom": 3.38, "band_gap_eV": 2.1, "gap_is_direct": true, "least_direct_gap_eV": 2.1, "density_g_per_cm3": 5.31, "volume_Å3_per_atom": 24.57, "magnetic_order": "none", "formation_energy_with_spin_orbit_eV_per_atom": -0.428, "band_gap_with_spin_orbit_eV": 1.85, "least_direct_gap_with_spin_orbit_eV": 1.85, "dimensions_of_bonding": 3, "is_polar": false, "nearest_neighbours_Å": {"Be–Te": 2.45, "Cd–Te": 2.78}, "neighbours": {"Cd": "4 Te at 2.78 Å [CdTe₄ tetrahedron, angles 94 to 117°]", "Be1": "4 Te at 2.46 Å [BeTe₄ tetrahedron]", "Be2": "4 Te (2 at 2.45 and 2 at 2.47 Å) [BeTe₄ tetrahedron]", "Te1": "4 Be at 2.46 Å", "Te2": "2 Be at 2.45 Å (113° apart) and 2 Cd at 2.78 Å", "Te3": "4 Be (2 at 2.46 and 2 at 2.47 Å)"}, "shortest_distances_of_other_pairs_Å": {"Be–Be": 4.0}, "lowest_mixture_of_other_formulas": [{"formula": "BeTe", "space_group": "F-43m", "share_of_atoms": 0.8, "formation_energy_eV_per_atom": -0.461, "structure_is_from": "the Materials Project"}, {"formula": "CdTe", "space_group": "F-43m", "share_of_atoms": 0.2, "formation_energy_eV_per_atom": -0.517, "structure_is_from": "the Materials Project"}], "energy_above_that_mixture_meV_per_atom": 34}, "structure": {"cell": {"a": 4.074, "c": 29.612}, "sites": [["Cd", "2a", 0, 0, 0], ["Be", "4e", 0, 0, 0.2033], ["Be", "4e", 0, 0, 0.3905], ["Te", "2c", 0, 0.5, 0.25], ["Te", "4f", 0, 0.5, 0.0637], ["Te", "4f", 0, 0.5, 0.6565]], "relaxed_in": "r²SCAN+rVV10", "before_relaxation": {"source": "a calculated one, made by putting other elements into a structure from the Materials Project or the Crystallography Open Database and relaxing it with the learned potential PET-OMat", "space_group": "I-4m2", "cell": {"a": 4.103, "c": 29.832}, "sites": [["Cd", "2a", 0, 0, 0], ["Be", "4e", 0, 0, 0.2034], ["Be", "4e", 0, 0, 0.3899], ["Te", "2c", 0, 0.5, 0.25], ["Te", "4f", 0, 0.5, 0.0645], ["Te", "4f", 0, 0.5, 0.6569]]}}, "notes_on_the_results": {"notes": ["Through its 4 Te, Cd shares corners with 4 Cd (Cd–Te–Cd 94°) and 8 Be. Through its 4 Te, Be1 shares corners with 12 Be (Be–Te–Be 108 to 112°). Through its 4 Te, Be2 shares corners with 4 Cd and 8 Be (Be–Te–Be 108 to 113°).", "No moments survive from a start with parallel spins.", "The band gap is direct, at Γ."]}, "run_times": {"relaxation_and_ground_state": ["r²SCAN+rVV10 single point, 3 runs (10 atoms): from 3 s (25 k-points) to 18 s (243 k-points) on 4 vCPUs (AMD EPYC), summing to 29 s.", "r²SCAN+rVV10 relaxation (10 atoms, 49 k-points, 4 steps): 9 s on 4 vCPUs (AMD EPYC).", "r²SCAN+rVV10 single point with band energies, 2 runs (10 atoms, 49 k-points): 12 s (bands at 9 k-points) and 15 s (bands at 33 k-points) on 4 vCPUs (AMD EPYC).", "r²SCAN+rVV10+SOC single point with band energies, 2 runs (10 atoms, 25 k-points): 8 s (bands at 7 k-points) and 9 s (with a search for the band edges over many further k-points) on 16 vCPUs (AMD EPYC).", "Together these used 8.9 vCPU-minutes."]}}